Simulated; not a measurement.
{"film": "amorphous In–Ga–Zn oxide (In:Ga:Zn = 10:1:1)", "defect": "an added O₂ molecule", "series": "O₂ molecules in amorphous In–Ga–Zn oxide (In:Ga:Zn = 10:1:1), from site to site", "method": "Plane-wave PAW DFT in our DFT code, at the one k-point (¼, ¼, ¼) and at the film's own fixed lattice. r²SCAN found the structures, with the middle of a smooth cutoff at 330 eV in the searches and then at 540 eV. HSE06, DD-PBE0 and HISS are single points at those structures, at 510 eV. DD-PBE0 has 1/ε∞ = 0.25 of exact exchange, by the film's calculated ε∞, and HISS is a double range-separated hybrid. An even number of electrons was relaxed without spin, and then tested for a lower magnetic state in r²SCAN, but not in the hybrids. \"HSE06, relaxed\" is no single point, but has each structure converged again in HSE06. At each charge DFT relaxed starting structures about the site. Where a first round of those gave a form of the wanted sort, with an even number of electrons, a learned potential proposed more. The lowest form of that sort was taken, which needn't be the lowest in the cell. Where hops were searched, it then settled, step by step, into any lower minimum that it reaches with its charge kept, either over less than 0.2 eV or, if that minimum is no hop away, by a way no higher than its lowest hop. The film wasn't annealed about it. The two added O stay bonded: as a molecule at 0, a superoxide at −1 and a peroxide at −2. Unlike other even forms, the molecule was relaxed with spin, as a triplet, and has to keep at least 1.4 of its spin of 2 on its own atoms. Two separate added O may lie lower, and so may the charge −4, as two oxide ions. The first starts lay within about 3.5 Å of the chosen O, and were followed wherever they relaxed to. No dispersion correction was added, which would lower a molecule's energy in the film. Its turning and rattling are treated as harmonic vibrations, which is crude in a wide void. A formation energy has the Fermi level at the same method's conduction edge, counts O from ½O₂ at rest, and has Kumagai and Oba's correction for a charge's images. A level (q/q′) is the Fermi level at which those charges' lowest forms tie. Unless they say otherwise, levels are counted from the same method's conduction edge in the perfect cell, with its atoms at rest, so a positive one is in the band. The valence edge is that cell's highest filled level, and a level under it means that the holes would rather be in the band. Two charges' forms may lie at different places, and what is calculated from both then includes the energy of that move. The edges are from a 2×2×2 mesh through Γ. Electrons that spread over more than a quarter of the atoms are the band's, and give no value. Atoms' charges and spins, lengths and harmonic wavenumbers are r²SCAN's, the last with all but the defect's own atoms held. A free energy adds the ideal gases, those atoms' modes and an O₂'s spin states, less the chosen O's three modes for each O of the film that those atoms include or replace, and no other change in the film's vibrations or edges. To see whether the glass itself had relaxed, each of r²SCAN's forms was undone and relaxed, which can miss a gain. A form one hop away wasn't, and may include one. It's the end of a hop that was recorded, and others may end lower. In, Ga and Zn count as bonded to O, F or N within 2.65, 2.35 and 2.5 Å, and to Cl within 0.35 more. Two anions are bonded within 2.1 Å, or 2.3 with Cl. A metal's count of O leaves out an added O₂. Its bond to O is broken or made if it passes that length by 0.15 Å on both sides. Coordinates are in Å from the middle of the defect's anions, or from the O that has most of a lone hole, as are a form's distances to the chosen site and to other forms. The film's change leaves out any atom that is added or taken out, with its bonds.", "film's_making": "The film is modelled by 7 cubic, periodic and stoichiometric cells of 177 atoms, with no surface and no hydrogen of their own. A learned potential cooled each from a melt, at 30 K/ps from 1,900 to 700 K, at no pressure. Most compositions were cooled more slowly, but those like this one then tend to crystallise. 1 more of this film's cells was dropped for beginning to crystallise. r²SCAN relaxed the cells to zero pressure, though a cube keeps a shear stress of about 1 GPa, and aged them: it put a vacancy (neutral, and +2) or a proton at each O, or a hydride beside each metal atom, relaxed, undid that and relaxed again, and kept any form that was over 0.04 eV lower with no O–O or metal–metal bond. A wider search can still find lower ones. A sputtered or ALD film isn't made so, and its structure may differ.", "known_errors": "At 30 sites of ten such defects in three compositions, r²SCAN's search was repeated with up to twice the starts and other random shakes. Of their 55 forms, 51 kept their energy within 0.05 eV. The other four differed by 0.3 to 0.5 eV (20 to 35% of r²SCAN's mean gap), two each way, so a search can miss a lower form. In cells four times as large, relaxed again in r²SCAN at the lower cutoff and with no new search, 55 formation energies moved by 0.13 eV, and 39 levels by 0.12 (root mean squares; both about 9% of that gap). Those of charged added O, of two holes and of two trapped electrons moved by up to 0.5. At the same structures, 16 r²SCAN levels differed in VASP by 0.04 eV, and 47 formation energies by 0.08 (root mean squares; 3 and 6% of that gap). From each method's conduction edge, 27 two-electron levels of added O, and of N, F or Cl in an O's place, lay on average 0.60 eV higher in r²SCAN than in the RPA with G₀W₀'s edge, and 0.42 higher in HSE06 (20 and 14% of G₀W₀'s gap). DD-PBE0's and HISS's differed from the RPA's by 2 and 4% of it (root mean squares).", "lab_check": "No energy or level of this defect in an amorphous film was compared with a measurement, so those and their trends with composition are unchecked. We found no sound measured energy of a peroxide of In, Ga or Zn. In crystals, the enthalpies of making Li₂O₂, SrO₂ and BaO₂ from their metals' oxides and O₂ were compared with measured ones, at 298 K and with r²SCAN's harmonic modes. HSE06's were too high by 0.29 eV for each added O (a root mean square; 49% of their size), which misses our bar of 0.2 eV, DD-PBE0's by 49%, HISS's by 41% and r²SCAN's by 27%. HSE06's changes between metals were off by 17% of the measured changes, within our bar of 50%. HSE06's gap of amorphous InGaZnO₄ is 21% under measured ones, and DD-PBE0's and HISS's are 8 to 9% over.", "cell": {"atoms": "In60 Ga6 Zn6 O105", "side_Å": 13.43, "film's_density_g/cm³": 6.57}, "site": "cell 7, site 142, an O that was chosen beside its cell's widest void", "cell's_gap_eV": {"r²SCAN": 1.16, "HSE06": 2.12, "DD-PBE0": 2.81, "HISS": 3.02, "HSE06, relaxed": 2.11}, "calculated_static_permittivity_in_the_correction": 14.6, "charges": [{"charge": "0", "starting_structures": "28, of which 4 shared their charge with a band, or had another spin on the molecule", "it_is": "a triplet O₂ molecule", "bonds": ["O–O at 1.219 Å"], "its_anions": [{"atom": "O", "its_metals_(and_how_many_O_each_has)": "In at 2.54 Å (5 O)", "Bader_charge_e": -0.17, "spin": 0.77}, {"atom": "O", "its_metals_(and_how_many_O_each_has)": "Zn at 2.39 Å (4 O)", "Bader_charge_e": -0.05, "spin": 0.9}], "from_the_chosen_site_Å": 2.75, "film's_change": {"furthest_move": "O by 0.27 Å"}, "atoms_within_3.5_Å_xyz": "O -0.12 0.11 0.59; O 0.12 -0.11 -0.59; Zn 2.42 -0.37 -1.20; O -2.37 -1.07 -0.87; O 1.84 -2.03 0.31; O -0.55 1.69 -2.12; In 0.72 -1.78 2.05; O 1.11 2.61 0.29; O -2.34 1.45 1.03; In -2.63 -0.64 1.26; O 1.40 -1.33 -2.44; O 0.50 0.00 3.12; In -2.15 0.35 -2.31; O -1.30 -2.24 1.84; In 0.48 2.15 2.31; Ga -0.18 3.15 -1.03", "its_own_atoms'_wavenumbers_cm⁻¹": [1451, 243, 229, 193, 188, 111], "formation_energy_eV": {"r²SCAN": 0.86, "HSE06": 1.4, "DD-PBE0": 1.39, "HISS": 1.33}, "to_add_for_a_free_energy_eV": {"against": "0.2 bar of O₂", "100 °C": 0.66, "250 °C": 0.91}}, {"charge": "−1", "starting_structures": "14, of which 1 shared their charge with a band, or had another spin on the molecule", "it_is": "a superoxide ion", "bonds": ["O–O at 1.328 Å"], "its_anions": [{"atom": "O", "its_metals_(and_how_many_O_each_has)": "In at 2.39 Å (5 O), In at 2.42 Å (5 O)", "Bader_charge_e": -0.4, "spin": 0.45}, {"atom": "O", "its_metals_(and_how_many_O_each_has)": "Zn at 2.13 Å (4 O), In at 2.38 Å (5 O)", "Bader_charge_e": -0.42, "spin": 0.44}], "from_the_chosen_site_Å": 2.78, "film's_change": {"furthest_move": "O by 0.44 Å", "bonds_made": "1 In–O"}, "its_own_atoms'_wavenumbers_cm⁻¹": [1147, 399, 284, 261, 221, 190], "highest_filled_Kohn–Sham_level,_where_it's_over_the_valence_edge_and_lies_at_the_defect,_from_the_conduction_edge_eV": {"r²SCAN": -0.72, "HSE06": -1.87, "DD-PBE0": -2.57, "HSE06, relaxed": -1.82}, "formation_energy_eV": {"r²SCAN": 0.37, "HSE06": 0.68, "DD-PBE0": 0.36, "HISS": 0.11, "HSE06, relaxed": 0.71}, "of_which_the_images'_correction_in_r²SCAN_eV": 0.08, "to_add_for_a_free_energy_eV": {"against": "0.2 bar of O₂", "100 °C": 0.71}}, {"charge": "−2", "starting_structures": "40", "it_is": "a peroxide ion", "bonds": ["O–O at 1.464 Å"], "its_anions": [{"atom": "O", "its_metals_(and_how_many_O_each_has)": "In at 2.20 Å (5 O), In at 2.23 Å (5 O), In at 2.63 Å (5 O)", "Bader_charge_e": -0.72}, {"atom": "O", "its_metals_(and_how_many_O_each_has)": "Zn at 1.99 Å (4 O), In at 2.33 Å (4 O)", "Bader_charge_e": -0.69}], "from_the_chosen_site_Å": 2.51, "film's_change": {"furthest_move": "In by 0.61 Å", "move_over_0.5_Å": "1 In and 2 O", "bonds_broken": "1 In–O", "bonds_made": "1 In–O"}, "atoms_within_3.5_Å_xyz": "O -0.06 -0.12 0.72; O 0.06 0.12 -0.72; Zn 1.87 -0.52 -1.24; In 0.42 1.69 1.87; In 0.66 -2.01 1.65; In -1.78 0.12 -2.15; O -2.52 1.07 0.62; O 1.24 2.56 -0.02; In -2.52 -1.02 0.93; O 1.80 -2.35 -0.05; O -2.31 -1.56 -1.18; O -0.50 1.66 -2.65; Ga -0.11 2.92 -1.35; O 0.50 -0.54 3.13; O -1.32 -2.66 1.59; O 1.29 -1.63 -2.74", "its_own_atoms'_wavenumbers_cm⁻¹": [883, 459, 443, 329, 275, 228], "highest_filled_Kohn–Sham_level,_where_it's_over_the_valence_edge_and_lies_at_the_defect,_from_the_conduction_edge_eV": {"r²SCAN": -0.38, "HSE06": -1.44, "DD-PBE0": -2.14, "HISS": -2.42, "HSE06, relaxed": -1.46}, "formation_energy_eV": {"r²SCAN": 0.41, "HSE06": 0.55, "DD-PBE0": -0.09, "HISS": -0.49, "HSE06, relaxed": 0.49}, "of_which_the_images'_correction_in_r²SCAN_eV": 0.36, "to_add_for_a_free_energy_eV": {"against": "0.2 bar of O₂", "100 °C": 0.76}}], "between_the_charges'_forms_in_r²SCAN_Å": {"0 and −1": 0.4, "0 and −2": 0.5, "−1 and −2": 0.3}, "levels_from_the_conduction_edge_eV": {"(0/−2)": {"r²SCAN": -0.23, "HSE06": -0.43, "DD-PBE0": -0.74, "HISS": -0.91}, "(0/−1)": {"r²SCAN": -0.49, "HSE06": -0.72, "DD-PBE0": -1.03, "HISS": -1.22}, "(−1/−2)": {"r²SCAN": 0.04, "HSE06": -0.14, "DD-PBE0": -0.44, "HISS": -0.6, "HSE06, relaxed": -0.22}}, "correlation_energy_U,_the_second_electron's_level_less_the_first's_eV": {"r²SCAN": 0.53, "HSE06": 0.58, "DD-PBE0": 0.59, "HISS": 0.62}, "stablest_of_these_charges_at_the_conduction_edge,_before_any_hop": {"r²SCAN": "−1", "HSE06": "−2", "DD-PBE0": "−2", "HISS": "−2"}, "those_methods_agree_on_it": false, "notes": ["At charge 0, relaxing in HSE06 led to another structure, with a move of 0.6 Å, so that has no value.", "HSE06's relaxation of the perfect film moved an atom by 0.6 Å, so its formation energies may include a change of the film's own."], "note_on_the_runs": "A run of rough relaxations has up to four, with the time of all and the steps of the longest.", "run_times": ["rough r²SCAN relaxations of a search, in our DFT code, 7 runs (179 atoms): 702 to 2,191 s each on 8 vCPUs (AMD EPYC, AMD EPYC 9755, Intel Xeon).", "rough r²SCAN relaxations of a search, in our DFT code, 27 runs (177 to 179 atoms): 104 to 4,208 s each on 4 vCPUs (AMD EPYC, Intel Xeon).", "relaxations with a learned potential, and not DFT, 2 runs (179 atoms): 8 to 9 s each on one shared H100.", "r²SCAN relaxation and single point, in our DFT code (179 atoms): 580 s on 16 vCPUs (AMD EPYC).", "single points in HSE06, DD-PBE0, HISS, with the search for lower states, in our DFT code, 3 runs (179 atoms): 41 to 234 s each on one H100.", "HSE06 relaxation and single point, in our DFT code, 3 runs (179 atoms): 29 to 95 s each on one H100.", "r²SCAN force constants by finite differences, in our DFT code, 4 runs (177 to 179 atoms): 363 to 2,149 s each on 8 vCPUs (AMD EPYC 9755, Intel Xeon).", "r²SCAN relaxation and single point, in our DFT code, 2 runs (179 atoms): 358 to 801 s each on 8 vCPUs (AMD EPYC 9755).", "the molecule O₂ in each method, in our DFT code (2 atoms): 82 s on one H200.", "rough r²SCAN relaxations of a search, in our DFT code (177 atoms): 9 s on one H200.", "r²SCAN relaxation and single point, in our DFT code (177 atoms): 16 s on one H200.", "single points in HSE06, DD-PBE0, HISS, with the search for lower states, in our DFT code (177 atoms): 48 s on one H200.", "HSE06 relaxation and single point, in our DFT code (177 atoms): 28 s on one H200.", "single points in r²SCAN, HSE06, DD-PBE0, HISS, with the search for lower states, in our DFT code (177 atoms): 148 s on one H200.", "single points in HSE06, with the search for lower states, in our DFT code (177 atoms): 44 s on one H200."]}